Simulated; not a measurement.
{"formula": "SrLa8Ir4", "space_group": "C2/m", "property": "Mössbauer parameters", "of": {"nucleus": "193Ir"}, "method": {"name": "r²SCAN", "program": "dft", "known_error": "These runs use's own PAW data, which differ from the ground state's."}, "notes": ["Spin–orbit coupling is left out, which can move the gradients at and beside Ir. In our tests it moved some heavy elements' by next to nothing, and Bi's in Bi₂Se₃ by over half."], "values": {"sites": {"Ir1": {"isomer_shift_mm_per_s": 3.74, "quadrupole_splitting_mm_per_s": 0.89, "Vzz_1e21_V_per_m2": 5.45, "asymmetry": 0.61, "Vzz_axis": "along b"}, "Ir2": {"isomer_shift_mm_per_s": 3.75, "quadrupole_splitting_mm_per_s": 1.38, "Vzz_1e21_V_per_m2": 8.57, "asymmetry": 0.51, "Vzz_axis": "along b"}}, "mean_isomer_shift_mm_per_s": 3.75}, "structure": {"cell": {"a": 20.738, "b": 4.298, "c": 14.174, "beta": 132.36}, "sites": [["Sr", "2a", 0, 0, 0], ["La", "4i", 0.0428, 0, 0.7312], ["La", "4i", 0.2882, 0, 0.9316], ["La", "4i", 0.3356, 0, 0.6491], ["La", "4i", 0.3591, 0, 0.4039], ["Ir", "4i", 0.146, 0, 0.4664], ["Ir", "4i", 0.3364, 0, 0.1786]], "relaxed_in": "r²SCAN", "starting_structure": "a calculated one from the Alexandria database"}, "ground_state": {"method": "r²SCAN", "program": "dft", "energy_above_hull_meV_per_atom": 5, "magnetic_order": "none"}, "notes_on_the_results": {"notes": ["The parameters are for atoms at rest. Velocities are for the γ ray of 73 keV. The splitting has the sign of eQVzz, for the ground level's tabulated quadrupole moment Q of +751 mb (Stone, IAEA, INDC(NDS)-0833, 2021). A site's number counts its element's sites in the structure's order.", "By Löwdin's projections in the DFT code, Ir1's d orbitals hold 8.11 electrons, and dxy + dx²−y² − (dxz + dyz)/2 − dz² is 0.00, with z along the axis of Vzz; Ir2's d orbitals hold 8.12 electrons, and dxy + dx²−y² − (dxz + dyz)/2 − dz² is 0.00, with z along the axis of Vzz. These counts move charge from anions to cations, so they compare only between sites with like neighbours, and to about 0.03 electron. A positive imbalance makes Vzz more positive, but uneven p orbitals, which aren't counted, often outweigh it.", "The isomer shift is against Ir metal, from the density at the nucleus by a straight line that is fitted to the measured shifts of 7 sites. So few sites make the known error itself unsure, and five of them are complex ions, which we calculated in salts of our own choice."]}, "run_times": {"this_property": ["r²SCAN single point with electric field gradients (13 atoms, 480 k-points): 34 s on 16 vCPUs (AMD EPYC).", "r²SCAN single point with electric field gradients on a coarser k-mesh as a check (13 atoms, 192 k-points): 1.7 min on 4 vCPUs (Intel Xeon).", "r²SCAN single point (13 atoms, 192 k-points): 34 s on 16 vCPUs (AMD EPYC).", "Together these used 25 vCPU-minutes."]}}